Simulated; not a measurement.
{"formula": "Sr4Zr3TiO12", "space_group": "P-1", "property": "effective masses", "method": {"name": "r²SCAN without spin–orbit coupling or phonons, as the bare bands' conductivity masses, averaged over each edge's carriers at 300 K", "program": "The DFT code and BoltzTraP2 26.3.1", "known_error": "We have no test on bands as narrow as its holes', whose masses depend strongly on the functional, and whose real carriers often hop as small polarons, while in our tests the electrons' masses of 12 semiconductors were 8% off HSE06's."}, "notes": ["A carrier's mass is the harmonic mean over directions.", "The distance to the next band is the least at one k-point, among the states within 0.1 eV of the edge.", "Values are capped at 50 mₑ. A heavier mass is only rough, and the interpolation's noise can make it far too light.", "The calculated cell is nearly 2 copies of a smaller one. That folds the bands, so the next band can be the same one, brought from another wavevector.", "The remaining notes are on the crystal's structure and ground state.", "In a wide-gap oxide of Ti, V, Nb, Ta, Mo or W, the gap in r²SCAN is typically 0 to 15% below the measured edge of absorption, by our tests."], "structure": {"cell": {"a": 5.736, "b": 5.742, "c": 8.138, "alpha": 89.94, "beta": 89.97, "gamma": 89.94}, "sites": [["Sr", "2i", 0.0022, 0.4805, 0.7416], ["Sr", "2i", 0.4975, 0.9778, 0.7421], ["Zr", "1a", 0, 0, 0], ["Zr", "1b", 0, 0, 0.5], ["Zr", "1e", 0.5, 0.5, 0], ["Ti", "1h", 0.5, 0.5, 0.5], ["O", "2i", 0.0636, 0.9849, 0.2511], ["O", "2i", 0.2023, 0.7017, 0.9663], ["O", "2i", 0.2417, 0.7264, 0.5309], ["O", "2i", 0.2735, 0.241, 0.5287], ["O", "2i", 0.2985, 0.2022, 0.9694], ["O", "2i", 0.4424, 0.4916, 0.2592]], "relaxed_in": "r²SCAN", "starting_structure": "a calculated one from the Materials Project"}, "values": {"electron_mass_mₑ": 0.89, "electron_masses_by_direction_mₑ": {"along b": 0.57, "along a": 0.62, "along c": "over 50"}, "electron_density_of_states_mass_mₑ": 1.8, "effective_density_of_conduction_states_at_300_K_per_cm3": 5.9e+19, "distance_to_the_next_conduction_band_eV": 0.25, "hole_mass_mₑ": 3.4, "hole_masses_by_direction_mₑ": {"at 5° from [110]": 2.6, "at 6° from [1−10]": 3.4, "at 4° from the normal to the ab plane": 5.2}, "hole_density_of_states_mass_mₑ": 6.7, "effective_density_of_valence_states_at_300_K_per_cm3": 4.4e+20, "distance_to_the_next_valence_band_eV": 0.01}, "ground_state": {"method": "r²SCAN", "program": "dft", "energy_above_hull_meV_per_atom": 14, "magnetic_order": "none"}, "notes_on_the_results": {"notes": ["Electrons: 0.57 mₑ along b, 0.62 along a and 130 along c, with a harmonic mean of 0.89. Their density-of-states mass, with all bands and valleys, is 1.77 mₑ. At the edge's own wavevector, the next band lies 0.34 eV higher. Among the states within 0.1 eV of the edge, that vertical distance falls to about 0.25 eV."]}, "run_times": {"this_property": ["r²SCAN single point with band energies, 5 runs (20 atoms, 36 k-points): from 12 s (bands at 98 k-points) to 33 s (bands at 320 k-points) on 16 vCPUs (AMD EPYC), summing to 1.9 min.", "r²SCAN single point with band energies (20 atoms, 36 k-points, bands at 1 k-point): 13 s on 4 vCPUs (AMD EPYC).", "BoltzTraP2, band interpolation and Boltzmann transport (20 atoms, 12 bands, 633 irreducible k-points): 8 s on 4 vCPUs (AMD EPYC).", "Together these used 31 vCPU-minutes."]}}